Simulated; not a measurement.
{"formula": "Ga3AlP4", "space_group": "P-43m", "property": "a dopant's or impurity's charge states, levels and formation energy", "of": {"defect": "interstitial Li"}, "series": ["Guests between the atoms in Ga3AlP4 (P-43m)", "Li between the atoms in different crystals"], "results": {"r²SCAN": {"method": {"name": "r²SCAN supercell at one k-point, searched from several starting structures in PBEsol, corrected for its size, and set against HSE06's band edges, with the energies of the states that are stable or nearly so from a larger supercell of 96 atoms", "program": "VASP 6.6.1 for the supercells and the alignment of the band edges, and our DFT code for the host's permittivities, gap in HSE06 and competing phases, with our own scripts for the search, the relaxations and the size correction", "known_error": "As it's run here, against 10 measured levels of interstitials (all in Si or Ge), this method was 0.08 eV off on average, or 7% of the gap (18% at worst), where guessing mid-gap is 27% off. Any that it didn't find in the gap (2) count as at its edge. That passed our mark. The tests of the method as it's run here weren't blind: the calculation, and our rules for which values count, were refined after results on those cases had been seen, though nothing was fitted to them. Formation energies were checked only for 8 interstitial 3d metals in Si, and were 0.43 eV (16%) from measured ones on average, and mostly too low.", "formation_energies": "They are VASP's, all lowered by 0.01 eV, which is our DFT code's difference from it on single points at a charge of +1, each with its own elements. That is because VASP's PAW files here are lighter."}, "values": {"host_band_gap_in_HSE06_eV": 2.29, "stable_charges": [1, 0], "transition_levels": [{"charges": "+1/0", "rests_on": "a hydrogen-like model with r²SCAN's band mass", "above_valence_band_eV": 2.25, "below_conduction_band_eV": 0.04, "kind": "shallow donor"}], "formation_energy_with_fermi_level_at_valence_band_top_eV": {"+1": -0.54, "0": 1.71}, "formation_energy_with_fermi_level_in_mid_gap_eV": 0.61, "growth_for_these_energies": {"favours_the_defect": "most", "chemical_potentials_from_elements_at_0_K_eV": {"Li": -0.9}, "in_equilibrium_with": ["solid Li₂Ga₇ from the Materials Project", "solid GaP from the Materials Project", "solid AlP from the Materials Project", "solid Li₃AlP₂ from our own calculations"]}}, "bader_charges": {"method": "Bader's partition of r²SCAN's density in our DFT code, on VASP's structures and spins, in units of e. They are usually much smaller than formal charges.", "by_the_cell's_charge": {"+1": {"guest": 0.86, "nearest_neighbours": [{"element": "Ga", "count": 6, "mean_charge": 0.9, "in_the_perfect_crystal": 0.92}, {"element": "P", "count": 4, "mean_charge": -1.32, "in_the_perfect_crystal": -1.24}]}}}, "second_code": {"method": "Our DFT code repeated the stable states in r²SCAN as single points on VASP's structures and spins, with its own PAW files and its own energies of the elements. It then searched each for a lower electronic state, with the spin free and the atoms held. The structures, the band edges, any change in a larger supercell and any hydrogen-like estimate are taken from the first calculation, so those aren't checked.", "formation_energy_from_the_elements_in_mid_gap": {"VASP_eV": -0.28, "dft_eV": -0.29, "difference_as_percent": -2.5}, "search_by_charge": {"+1": "It found no state more than 0.05 eV lower."}}}, "HSE06": {"method": {"name": "HSE06 supercell at one k-point, with the atoms relaxed from where r²SCAN left them after a search in PBEsol, and corrected for its size, with r²SCAN's changes of energy in a larger supercell of 96 atoms", "program": "Our DFT code, after the semilocal runs in VASP 6.6.1, with our own scripts for the search, the relaxations and the size correction", "known_error": "As it's run here, against 9 measured levels of interstitials (all in Si or Ge), this method was 0.13 eV off on average, or 12% of the gap (28% at worst), where guessing mid-gap is 26% off. Any that it didn't find in the gap (2) count as at its edge. That missed our pass mark, since it lacked over a fifth of the levels. It gave no value for 1 more. The tests of the method as it's run here weren't blind: the calculation, and our rules for which values count, were refined after results on those cases had been seen, though nothing was fitted to them."}, "values": {"host_band_gap_eV": 2.29, "stable_charges": [1, 0], "transition_levels": [{"charges": "+1/0", "rests_on": "a hydrogen-like model with r²SCAN's band mass", "above_valence_band_eV": 2.25, "below_conduction_band_eV": 0.04, "kind": "shallow donor"}]}}, "DD-RSH-CAM": {"method": {"name": "DD-RSH-CAM supercell at one k-point, with the atoms relaxed from where r²SCAN left them after a search in PBEsol, and corrected for its size, with r²SCAN's changes of energy in a larger supercell of 96 atoms", "program": "Our DFT code, after the semilocal runs in VASP 6.6.1, with our own scripts for the search, the relaxations and the size correction", "known_error": "As it's run here, against 9 measured levels of interstitials (all in Si or Ge), this method was 0.23 eV off on average, or 20% of the gap (54% at worst), and mostly too high, where guessing mid-gap is 26% off. Any that it didn't find in the gap (2) count as at its edge. That missed our pass mark, since it lacked over a fifth of the levels. It gave no value for 1 more. The tests of the method as it's run here weren't blind: the calculation, and our rules for which values count, were refined after results on those cases had been seen, though nothing was fitted to them."}, "values": {"host_band_gap_eV": 2.37, "stable_charges": [1, 0], "transition_levels": [{"charges": "+1/0", "rests_on": "a hydrogen-like model with r²SCAN's band mass", "above_valence_band_eV": 2.33, "below_conduction_band_eV": 0.04, "kind": "shallow donor"}]}}}, "agreement": "The functionals r²SCAN, HSE06 and DD-RSH-CAM agree that this defect can turn positive (a donor level), and that it is stable at a charge of +1 and 0. A level counts here however deep it is, and needn't dope the crystal. The one level that can be compared is (+1/0): r²SCAN, HSE06 and DD-RSH-CAM make it shallow by the same hydrogen-like model, and differ by under 1% of the gap. These results aren't independent: the hybrids start from r²SCAN's structures and spins, or from each other's, and try no other charge, and r²SCAN takes HSE06's band edges.", "formation_energy_from_the_elements_in_mid_gap": {"about": "The guest comes from its element at 0 K, and any atom that it replaces returns to its own, so no compound limits their chemical potentials. The Fermi level is in the middle of HSE06's gap, and each method has its own lowest charge there. The elements have r²SCAN's structures and magnetic orders in each method, but for weak moments and moves worth under 0.05 eV, and any change that r²SCAN found in a larger supercell is added in each. Unless it's noted otherwise, the r²SCAN and rev-vdW-DF2 values are VASP's, shifted by our DFT code's difference from it on single points in r²SCAN. The HSE06 value comes from the same code and supercells as its levels, with no dispersion forces. The rev-vdW-DF2 value comes from single points in VASP on r²SCAN's structures and spins, at each charge within 0.5 eV of the lowest in r²SCAN. HSE06's and rev-vdW-DF2's formation energies haven't been checked against measurements.", "r²SCAN": {"program": "VASP, shifted towards our DFT code", "charge": 1, "energy_eV": -0.29}, "HSE06": {"program": "our DFT code", "charge": 1, "energy_eV": -0.27, "by_charge_with_fermi_level_at_valence_band_top_eV": {"+1": -1.41}}, "rev-vdW-DF2": {"program": "VASP, shifted towards our DFT code", "charge": 1, "energy_eV": -0.21}, "agreement": {"on_the_sign": "they agree", "spread_eV": 0.08, "spread_as_percent_of_the_mean_size": 31}}, "explaining_quantities": {"about": "These are for the first supercell, and the charges that came out stable, except those whose energy is only an estimate. Each functional relaxes from the last one's structure, and stops once it's predicted to gain under 8 meV more (16 in r²SCAN, after its first step), so distances may be a few hundredths of an Å off its own minimum, or still the last one's. One k-point can split bonds that should be equal, by as much as 6% for a soft centre in a narrow gap, and so a splitting of that size doesn't show a real distortion. A guest's move off its site may be false too. Orbitals are Kohn–Sham ones at the supercell's one k-point, which misses the band edges, and count from that functional's own valence-band top with no correction for the cell's charge, so they aren't transition levels. The nearest atoms needn't all be bonded.", "host_band_edges_on_r²SCAN's_structure_with_the_mean_potentials_aligned": {"r²SCAN": {"valence_band_top_eV": 0.0, "conduction_band_bottom_eV": 1.89}, "HSE06": {"valence_band_top_eV": -0.26, "conduction_band_bottom_eV": 2.03}}, "host_static_permittivity_in_r²SCAN_principal_values": [10.9, 10.9, 10.9], "r²SCAN": {"moments_and_shares": "within VASP's atomic spheres", "by_charge": {"+1": {"no_atom_moved_in_this_functional": true, "nearest_atoms_Å": {"P": [2.38, 2.39, 2.4, 2.4], "Ga": [2.78, 2.78, 2.79, 2.8, 2.8, 2.81]}, "largest_move_of_a_host_atom_Å": 0.07, "the_cell's_moment_μB": 0, "highest_filled_orbital": {"eV": -0.69, "percent_on_the_guest": 0}, "lowest_empty_orbital": {"eV": 2.03, "percent_on_the_guest": 0}}}}, "HSE06": {"moments_and_shares": "Hirshfeld's and Voronoi's, in our DFT code", "by_charge": {"+1": {"no_atom_moved_in_this_functional": true, "nearest_atoms_Å": {"P": [2.38, 2.39, 2.4, 2.4], "Ga": [2.78, 2.78, 2.79, 2.8, 2.8, 2.81]}, "largest_move_of_a_host_atom_Å": 0.07, "the_cell's_moment_μB": 0, "highest_filled_orbital": {"eV": -0.72, "percent_on_the_guest": 0}, "lowest_empty_orbital": {"eV": 2.46, "percent_on_the_guest": 1}}}}, "DD-RSH-CAM": {"moments_and_shares": "Hirshfeld's and Voronoi's, in our DFT code", "by_charge": {"+1": {"nearest_atoms_Å": {"P": [2.38, 2.39, 2.4, 2.4], "Ga": [2.78, 2.79, 2.79, 2.8, 2.81, 2.81]}, "largest_move_of_a_host_atom_Å": 0.07, "the_cell's_moment_μB": 0, "highest_filled_orbital": {"eV": -0.7, "percent_on_the_guest": 0}, "lowest_empty_orbital": {"eV": 2.58, "percent_on_the_guest": 1}}}}}, "structure": {"host": {"relaxed_in": "r²SCAN", "relaxed_by": "our DFT code", "cell": {"a": 5.459}, "sites": [["Ga", "3c", 0, 0.5, 0.5], ["Al", "1a", 0, 0, 0], ["P", "4e", 0.25, 0.25, 0.25]], "starting_structure": "an ordered model of a disordered alloy, made by putting other elements into a structure from the Materials Project or the Crystallography Open Database and relaxing it with the learned potential PET-OMat"}, "defect_in_r²SCAN": {"supercell_vectors_Å": [[-5.459, -5.459, 5.459], [-5.459, 5.459, 5.459], [-5.459, 0.0, -10.919]], "the_16_nearest_atoms_from_the_guest_by_charge_Å": {"+1": [["P", 1.38, -1.37, 1.37], ["P", -1.39, -1.36, -1.39], ["P", -1.39, 1.4, 1.37], ["P", 1.37, 1.39, -1.39], ["Ga", -0.01, -2.78, -0.01], ["Ga", -0.01, 0.02, 2.78], ["Ga", 2.79, 0.02, -0.01], ["Ga", -0.01, 0.02, -2.8], ["Ga", -2.8, 0.02, -0.01], ["Ga", -0.01, 2.81, -0.01], ["P", -1.38, -4.1, 1.36], ["P", 1.37, -4.1, -1.38], ["P", -1.37, -1.36, 4.1], ["P", 1.37, 1.39, 4.1], ["P", 4.1, 1.39, 1.37], ["P", 4.11, -1.36, -1.38]]}}}, "notes": {"on all the methods": ["Charges from +1 to −1 were calculated, in a supercell of 48 atoms whose images lie 9.5 Å apart. There, at one mean-value k-point, away from Γ, VASP relaxed 38 defect structures with PBEsol, and then, with r²SCAN, the best at each charge that the defect held. A relaxation stops, often at its first step in the second functional, once it is predicted to gain under 4 meV more in the first or 8 meV in the second (16 after its first step), and that gain is counted. One that runs out of steps may have up to 50 meV left. The size correction (after Kumagai and Oba) uses a static permittivity of 10.9. Of the structures in PBEsol, 24 began from random places, at a charge of +1. An earlier best structure at each such charge was also relaxed further in PBEsol, towards a tolerance of 0.2 meV. Where PBEsol left other forms near the best there, the lowest few were relaxed in r²SCAN too. That stage found no clearly lower state that is counted.", "Only its likeliest places and some random ones were calculated, so a lower one may have been missed.", "A guest that takes a host atom's site, and leaves that atom between the others, can count as this defect too, but the search often misses such forms. The values aren't compared with those of the two as separate defects, which may cost less.", "Only the nearest neighbours are listed, so longer bonds may be left out.", "Every value leaves out spin–orbit coupling, which in r²SCAN narrows the host's gap by 0.02 eV (1%).", "The host was relaxed with its symmetry kept. On a coarser k-mesh that both codes took, VASP's gap with the supercell's PAW files differs from our DFT code's in HSE06 by +0.000 eV (+0.0%), and in DD-RSH-CAM by +0.007 eV (+0.3%).", "DD-RSH-CAM's share of exact exchange comes from the electronic permittivity in r²SCAN, and wasn't made self-consistent. Fitted to the screening in the random-phase approximation on r²SCAN's bands, its inverse range is 1.25 Å⁻¹.", "The search can still miss a lower structure. In 91 settled defects of a random sample, twelve further random starting structures at each charge that they held lowered the least energy at some Fermi level by over 0.1 eV in 11, in r²SCAN's first supercell. The median of those falls was 0.4 eV (17% of the gap), and the largest 1.9 eV. Counting unstable charges too, 27 of 424 states fell by over 0.1 eV. This record's search had one more round than was tested there, and how often that still misses a structure wasn't measured.", "To scale any error here, 0.1 eV is 4.4% of this crystal's gap in HSE06. The tests and other runs of ours that the methods' notes cite mostly used earlier builds of the programs."], "on r²SCAN": ["Aligned by the mean electrostatic potential, HSE06's valence-band top lies 0.26 eV below r²SCAN's, and its conduction-band bottom 0.14 eV above r²SCAN's, whose gap is 1.89 eV with the supercell's settings. Unless it is said below, a deep level stays put while those edges move, so its depth changes by that edge's shift.", "With r²SCAN, VASP also relaxed the states that are stable or nearly so in a larger supercell, of 96 atoms whose images lie 13.4 Å apart, and corrected them likewise. That changed their energies by 0.00 eV at +1. The results include those changes, while the structures are the first cell's. Any other charge takes the change of the nearest one that was repeated. Counting from the valence-band top, the first cell alone gave (+1/0) shallow, about 0.04 eV from the conduction-band bottom by a hydrogen-like model.", "The level (+1/0) is shallow: no deeper state of its electron was found by a search that began in PBEsol, and a hydrogen-like model with a calculated band mass of 0.35 free-electron masses binds it by roughly 0.04 eV.", "At a charge of +1, it has 4 P at 2.39 Å and 6 Ga at 2.78 to 2.81 Å.", "These energies put the crystal 3 meV per atom above its competing phases of other formulas, which is within the functional's error, so it is taken as level with them, which narrows the chemical potentials' range or fixes them. From its element at 0 K, whatever else that would form, it costs 0.90 eV less.", "With the Fermi level less than 0.54 eV above the valence-band top its energy is below zero, so it would form until it had pushed the Fermi level back.", "The chemical potentials rest on energies at 0 K in r²SCAN, by our DFT code, of the elements, the host and any competing phases, each relaxed within its symmetry and searched for lower magnetic states in small cells. Those phases were picked from lists of known and predicted crystals by earlier calculations and learned potentials' estimates, so one may have been missed. Unmeasured cells that seem to be only the host with a little of the guest weren't counted.", "The potentials depend on a compound of which our lists have no measured structure. If it isn't really so stable, the defect would usually cost less."], "on HSE06": ["Our DFT code then relaxed the perfect cell and two of the defect's structures in HSE06, on the same lattice. The perfect cell's atoms hardly moved. The valence-band top and the gap of 2.29 eV are HSE06's by our DFT code for the crystal's own cell, whose atoms were relaxed likewise, but on a k-mesh and with its symmetry kept. That hardly changed the gap.", "At each structure's end our DFT code searched for a lower electronic state, with the net spin free. The atoms were held in that search, so it can miss a state that is lower only once they have moved. For the states that count it found none more than 0.03 eV lower.", "With r²SCAN, VASP also relaxed the states that are stable or nearly so in a larger supercell, of 96 atoms whose images lie 13.4 Å apart, and corrected them likewise. That changed their energies by 0.00 eV at +1. HSE06 wasn't run in that cell, and its energies at those charges are given the same changes. Any other charge takes the change of the nearest one that was repeated.", "As the Fermi level rises through the gap, the defect's charge goes from +1 to 0. (+1/0) is shallow: no deeper state of its electron was found, and a hydrogen-like model with a calculated band mass of 0.35 free-electron masses binds it by roughly 0.04 eV. No negative state was found to be stable in the gap.", "Counting from the valence-band top, the study from r²SCAN's energies, in the same gap, has (+1/0) shallow, about 0.04 eV from the conduction-band bottom by a hydrogen-like model.", "At a charge of +1, it has 4 P at 2.39 Å and 6 Ga at 2.78 to 2.81 Å.", "In HSE06 some of the charge is in a band at a charge of 0, so that state is left out.", "The defect's own relaxation in HSE06 gained 0.00 eV at +1.", "These further numbers aren't settled. A state at a charge of 0 isn't counted, since some of the charge is in a band. If it is counted, then by HSE06's own states, at +1 and 0, (+1/0) lies 0.10 eV below the conduction-band bottom. The energy of so spread an electron depends on the cell. At its one k-point, the perfect crystal's lowest empty level lies 0.25 eV above the conduction-band bottom, and the electron gains up to 0.13 eV by exchange with itself.", "A shallow level's depth isn't the hybrid's own, since the model takes the mass and permittivity that the study in r²SCAN used."], "on DD-RSH-CAM": ["Our DFT code then relaxed the perfect cell and two of the defect's structures in DD-RSH-CAM, on the same lattice. The perfect cell's atoms moved by up to 0.01 Å, which gained 0.01 eV, and the defect's structures were given the same moves beforehand. The valence-band top and the gap of 2.38 eV are DD-RSH-CAM's by our DFT code for the crystal's own cell, whose atoms were relaxed likewise, but on a k-mesh and with its symmetry kept. That widened the gap by 0.01 eV. DD-RSH-CAM's share of exact exchange falls from 100% at short range to 11% at long range, which is the inverse of the crystal's electronic permittivity, and is half way between at 0.4 Å.", "At each structure's end our DFT code searched for a lower electronic state, with the net spin free. The atoms were held in that search, so it can miss a state that is lower only once they have moved. For the states that count it found none more than 0.03 eV lower.", "With r²SCAN, VASP also relaxed the states that are stable or nearly so in a larger supercell, of 96 atoms whose images lie 13.4 Å apart, and corrected them likewise. That changed their energies by 0.00 eV at +1. DD-RSH-CAM wasn't run in that cell, and its energies at those charges are given the same changes. Any other charge takes the change of the nearest one that was repeated.", "As the Fermi level rises through the gap, the defect's charge goes from +1 to 0. (+1/0) is shallow: no deeper state of its electron was found, and a hydrogen-like model with a calculated band mass of 0.35 free-electron masses binds it by roughly 0.04 eV. No negative state was found to be stable in the gap.", "Counting from the valence-band top, the study from r²SCAN's energies, in HSE06's gap of 2.3 eV, has (+1/0) shallow, about 0.04 eV from the conduction-band bottom by a hydrogen-like model.", "At a charge of +1, it has 4 P at 2.39 Å and 6 Ga at 2.80 Å.", "In DD-RSH-CAM some of the charge is in a band at a charge of 0, so that state is left out.", "The defect's own relaxation in DD-RSH-CAM gained 0.00 eV at +1.", "These further numbers aren't settled. A state at a charge of 0 isn't counted, since some of the charge is in a band. If it is counted, then by DD-RSH-CAM's own states, at +1 and 0, (+1/0) lies 0.15 eV below the conduction-band bottom. The energy of so spread an electron depends on the cell. At its one k-point, the perfect crystal's lowest empty level lies 0.27 eV above the conduction-band bottom, and the electron gains up to 0.21 eV by exchange with itself.", "A shallow level's depth isn't the hybrid's own, since the model takes the mass and permittivity that the study in r²SCAN used."]}, "run_times": ["HSE06 single point, with a search for lower states, in our DFT code (48 atoms): 96 s on 8 vCPUs (AMD EPYC).", "HSE06 relaxation, with a search for lower states, in our DFT code, 3 runs (48 to 49 atoms): 35 to 249 s each on 8 vCPUs (AMD EPYC, Intel Xeon).", "HSE06 band edges of the host in our DFT code (8 atoms): 6 s on 16 vCPUs (AMD EPYC).", "HSE06 relaxation of the host's own cell in our DFT code (8 atoms): 9 s on 8 vCPUs (AMD EPYC).", "HSE06 band edges of the host in our DFT code (8 atoms): 7 s on 8 vCPUs (AMD EPYC).", "DD-RSH-CAM single point, with a search for lower states, in our DFT code (48 atoms): 88 s on 8 vCPUs (AMD EPYC).", "DD-RSH-CAM relaxation, with a search for lower states, in our DFT code, 3 runs (48 to 49 atoms): 55 to 330 s each on 8 vCPUs (AMD EPYC, Intel Xeon).", "DD-RSH-CAM band edges of the host in our DFT code (8 atoms): 7 s on 16 vCPUs (AMD EPYC).", "DD-RSH-CAM relaxation of the host's own cell in our DFT code (8 atoms): 35 s on 8 vCPUs (Intel Xeon).", "DD-RSH-CAM band edges of the host in our DFT code (8 atoms): 15 s on 8 vCPUs (AMD EPYC).", "HSE06 single point of a reference in our DFT code (1 atoms): 7 s on 8 vCPUs (AMD EPYC).", "r²SCAN single point, with a search for lower states, in our DFT code, 2 runs (48 to 49 atoms): 24 to 35 s each on 8 vCPUs (AMD EPYC, Intel Xeon).", "r²SCAN single point of a reference in our DFT code (1 atoms): 4 s on 8 vCPUs (AMD EPYC)."]}